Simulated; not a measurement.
{"formula": "SrFe2(PO4)2", "space_group": "P2_1/c", "property": "relaxed structure and formation energy", "method": {"name": "r²SCAN+U (U = 2.5 eV on Fe)", "program": "dft", "known_error": "On oxides and halides with a U in our tests, it missed measured formation enthalpies by 0.03 eV per atom and volumes by 1% on average. Its competing phases and elements may have used any of our builds. Put on one zero, their energies agreed within 0.13 meV per atom in nine of ten, but about one magnetic run in fifty ended in another state."}, "notes": ["A learned potential took the relaxation's first steps, and DFT finished it. No distortion of lower symmetry was looked for, except any that an order of spins or orbitals brings, so the crystal may be unstable against one.", "The hull is built from a list of measured and predicted phases of these elements, in the same method. Most of those were relaxed by a learned potential and then loosely by DFT, which in a few left the potential's cell as it was.", "The energies of the metals with a U, and of O₂, F₂ and Cl₂, each have a shift that is fitted to measured formation enthalpies.", "A label such as Fe1 counts that element's sites, in the structure's order.", "The formation energy is relative to fcc Sr (ferromagnetic in r²SCAN, unlike the real metal; the moments lower that metal by about 8 meV per Sr atom), Fe's fitted energy, black P (measured enthalpies usually start from red P or else from white P, which lies higher) and O₂'s fitted energy.", "Our list of phases has no other structure of this formula, so none was compared.", "In our tests on oxides, the gap in r²SCAN with a U missed measured ones by 0.5 eV on average, and was about as often too wide as too narrow.", "r²SCAN+U can choose the wrong magnetic order, or give one to a crystal that really has none."], "caution": "Some of these results are doubtful; see the notes after them.", "structure": {"cell": {"a": 9.387, "b": 6.874, "c": 10.552, "beta": 109.57}, "sites": [["Sr", "4e", 0.1963, 0.1207, 0.4836], ["Fe", "4e", 0.2145, 0.6061, 0.665], ["Fe", "4e", 0.4187, 0.651, 0.3826], ["P", "4e", 0.0758, 0.6463, 0.3782], ["P", "4e", 0.4648, 0.1709, 0.3295], ["O", "4e", 0.0503, 0.684, 0.9623], ["O", "4e", 0.0722, 0.0826, 0.2274], ["O", "4e", 0.1532, 0.0159, 0.9797], ["O", "4e", 0.1919, 0.6956, 0.3059], ["O", "4e", 0.3634, 0.6536, 0.1412], ["O", "4e", 0.3904, 0.5131, 0.8621], ["O", "4e", 0.3935, 0.2062, 0.1768], ["O", "4e", 0.4347, 0.1584, 0.9142]], "relaxed_in": "r²SCAN+U (U = 2.5 eV on Fe)", "before_relaxation": {"source": "a calculated one from the Materials Project", "space_group": "P2_1/c", "cell": {"a": 9.532, "b": 6.96, "c": 10.696, "beta": 109.79}, "sites": [["Sr", "4e", 0.195, 0.1197, 0.4825], ["Fe", "4e", 0.2121, 0.6073, 0.6665], ["Fe", "4e", 0.4205, 0.6515, 0.3822], ["P", "4e", 0.0779, 0.6452, 0.3803], ["P", "4e", 0.4646, 0.1741, 0.3273], ["O", "4e", 0.0513, 0.6857, 0.9638], ["O", "4e", 0.0684, 0.0805, 0.2261], ["O", "4e", 0.1548, 0.0165, 0.9814], ["O", "4e", 0.1935, 0.6971, 0.3095], ["O", "4e", 0.3647, 0.6532, 0.145], ["O", "4e", 0.3886, 0.5079, 0.8591], ["O", "4e", 0.3929, 0.2128, 0.1756], ["O", "4e", 0.4385, 0.1564, 0.9138]]}}, "values": {"formation_energy_eV_per_atom": -2.526, "energy_above_hull_meV_per_atom": 0, "band_gap_eV": 3.32, "gap_is_direct": false, "least_direct_gap_eV": 3.33, "density_g_per_cm3": 4.03, "volume_Å3_per_atom": 12.34, "magnetic_order": "antiferromagnetic", "kind_of_order_is_decided_in_this_method": true, "net_moment_μB_per_formula_unit": 0.0, "dimensions_of_bonding": 3, "is_polar": false, "nearest_neighbours_Å": {"P–O": 1.53, "Fe–O": 2.03, "Sr–O": 2.47}, "neighbours": {"Sr": "8 O at 2.47 to 2.99 Å [1 more O at 3.47 Å]", "Fe1": "7 O (5 at 2.03 to 2.27 and 2 at 2.61 to 2.70 Å)", "Fe2": "6 O at 2.03 to 2.42 Å", "P1 and P2": "4 O at 1.53 to 1.56 Å", "O1": "1 P at 1.53 Å, 2 Sr at 2.47 and 2.60 Å and 1 Fe at 2.61 Å", "O2 and O3": "1 P at 1.53 to 1.55 Å, 1 Fe at 2.03 to 2.12 Å (P–O–Fe 107 to 118°) and 1 Sr at 2.53 to 2.57 Å", "O4": "1 P at 1.56 Å and 2 Fe at 2.03 and 2.08 Å", "O5 and O6": "1 P at 1.54 Å, 2 Fe at 2.23 to 2.42 Å and 1 Sr at 2.65 to 2.72 Å", "O7": "1 P at 1.54 Å, 2 Fe at 2.09 and 2.70 Å and 1 Sr at 2.54 Å", "O8": "1 P at 1.56 Å, 2 Fe at 2.13 and 2.15 Å and 1 Sr at 2.99 Å"}, "shortest_distances_of_other_pairs_Å": {"Fe–P": 2.8, "Fe–Fe": 2.96, "Sr–Fe": 3.75}, "lowest_mixture_of_other_formulas": [{"formula": "Fe3(PO4)2", "space_group": "P2_1/c", "share_of_atoms": 0.667, "formation_energy_eV_per_atom": -2.156, "structure_is_from": "the Materials Project"}, {"formula": "Sr3(PO4)2", "space_group": "R-3m", "share_of_atoms": 0.333, "formation_energy_eV_per_atom": -3.253, "structure_is_from": "the Materials Project"}], "energy_above_that_mixture_meV_per_atom": -4}, "notes_on_the_results": {"notes": ["Through its 8 O, Sr shares edges with 1 Sr, 4 Fe and 1 P, and corners with 4 Fe and 6 P. Through its 7 O, Fe1 shares a face with 1 Fe, edges with 3 Sr and 2 P, and corners with 1 Sr, 1 Fe and 3 P. Through its 6 O, Fe2 shares a face with 1 Fe, edges with 1 Sr, 1 Fe and 1 P, and corners with 3 Sr, 1 Fe (Fe–O–Fe 115°) and 4 P. Through its 4 O, P1 shares an edge with 1 Fe, and corners with 4 Sr and 3 Fe. Through its 4 O, P2 shares edges with 1 Sr and 2 Fe, and corners with 2 Sr and 4 Fe.", "The relaxed crystal is itself among the listed phases, one from the Materials Project, and the Materials Project or the COD lists a sample in its space group.", "Occupations of the d shells' natural orbitals, out of 1 for each spin, with U = 2.5 eV on Fe: Fe1, majority 1.00 × 4, 0.99 and minority 0.99, 0.11, 0.06, 0.04, 0.03; Fe2, majority 1.00 × 4, 0.99 and minority 0.99, 0.10, 0.07, 0.04, 0.03.", "The electrons with a U may settle in several states, and this is the lowest that a search found in this cell.", "The band gap is indirect, from the zone-boundary point k = (0, 0.5, 0) to a point near k = (0.12, 0.1, 0.01). The least direct gap lies at a point near k = (0.13, 0.11, −0.02). Here k is in the reciprocal axes of the conventional cell."]}, "run_times": {"relaxation_and_ground_state": ["The learned potential PET-OMat, first guess at the structure, which DFT may not use (52 atoms): 14 s on 4 vCPUs (AMD EPYC).", "r²SCAN+U single point, 5 runs (52 atoms, spin-polarised): from 59 s (12 k-points, light settings) to 5.7 min (72 k-points) on 4 vCPUs (Intel Xeon), summing to 11 min.", "r²SCAN+U single point, 57 runs: from 12 s (52 atoms, 18 k-points, light settings) to 3.5 min (52 atoms, 72 k-points, spin-polarised) on 16 vCPUs (AMD EPYC), summing to 35 min.", "r²SCAN+U single point (52 atoms, 12 k-points, spin-polarised, light settings): 3 s on one H100 GPU.", "r²SCAN+U search for the lowest filling of the orbitals (52 atoms, 9 k-points, spin-polarised, light settings): 2.1 min on 16 vCPUs (AMD EPYC 9R45).", "r²SCAN+U search for the lowest filling of the orbitals (52 atoms, 9 k-points, spin-polarised, light settings): 87 s on 4 vCPUs (Intel Xeon 6975P-C).", "r²SCAN+U relaxation (52 atoms, 18 k-points, spin-polarised, 7 steps): 6 s on one H100 GPU.", "r²SCAN+U single point with band energies, 2 runs (52 atoms, 72 k-points, spin-polarised): 6 s (bands at 54 k-points) and 7 s (bands at 97 k-points) on one H100 GPU.", "Together these used 11 vCPU-hours and 23 s of an H100."]}}